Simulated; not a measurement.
{"material": "amorphous Hf₀.₇Dy₀.₃O₁.₈₅ on 4H-SiC", "family": "amorphous insulators on GaN and silicon carbide", "design": {"channel": "4H-SiC", "host": "Hf", "guest": "Dy", "share": 0.3, "nitrogen": 0}, "what": "one periodic stack of partly crystallised Hf₀.₇Dy₀.₃O₁.₈₅ and 4H-SiC(0001), with two interfaces", "formula": "Dy10Hf23C120H24O73Si120", "method": "Quenched from the melt with the learned potential PET-MAD, and partly relaxed in r²SCAN (our DFT code) with the channel's inner planes held. The barriers use this stack's line-up, HSE06 edges for the channel, and dielectric-dependent PBE0 edges for the vibrating glass. The channel is two mirrored halves, whose backs are capped with hydrogen and face each other across a gap.", "check_against_measurements": {"summary": "Barriers for holes were compared with 18 photoemission values from three groups, mostly of simple oxides on GaN. A change of insulator within one group's values was 0.63 eV off, against 1.03 eV for predicting no change, but among the metal oxides alone it was hardly better than predicting no change. Barriers for electrons failed the same check (1.6 eV off, no better than no change), and oxynitrides, the interface's own dipole and the other properties are unchecked.", "properties": {"barrier for holes": {"bar": "missed, with an error in a change of 0.63 eV, where 0.5 was allowed and predicting no change gives 1.03", "least_change_taken_as_resolved": "0.65 eV"}}, "failed": {"barrier for electrons": "an error in a change of 1.63 eV, against a bar of 0.50 and 1.60 for predicting no change"}}, "known_limit": "Against 12 measured cases on GaN and SiC, ten of this method's conduction edges were within about 0.8 eV, as often high as low. MgO's was about 3 eV too low, and that of an oxide of Al and Ti 1.5 eV too high. So a change in the barrier for electrons between insulators was no better than predicting none. Where our DFT code holds a lanthanide's 4f shell in the core, it uses pslibrary's PAW files with an added f projector. That projector was set by agreement with VASP, so a repeat in VASP isn't wholly independent.", "caveats": ["The learned potential treated Dy as Y. DFT has Dy with its 4f shell in the core, so the edges leave out any 4f levels.", "By our own rule, a cell is partly crystallised if its cations' strongest Bragg peak is over half a perfect crystal's. Glassy ones have 0.15 to 0.4 of it, and some lie between.", "The hybrid's gaps of these glasses can miss those of real films by about 2 eV either way. Silica's is 9.9 eV against a measured 8.9 (Afanas'ev and Stesmans, 2000), and MgO's barriers on GaN are 2.3 eV for holes and 0.1 for electrons, against a measured 1.2 and 2.8 (Supardan and colleagues, 2019)."], "against_photoemission": "This very pair wasn't compared. In the check's HfO₂ on 4H-SiC, the insulator's conduction edge over the channel's valence edge is 0.23 eV above one group's measured value, and the barrier for holes is 0.57 eV above one group's measured value. This design may miss by another amount.", "quench_ps": 13.8, "partly_crystallised": true, "strongest_bragg_peak_of_the_cations": 0.551, "barriers_ev": {"electrons": 0.487, "holes": 2.475}, "r2scan_gap_at_one_k_point_ev": 2.878, "largest_force_left_ev_angstrom": 0.101, "structure_from_learned_potential": {"lattice_angstrom": [[9.228, 5.328, 0.0], [-9.228, 5.328, 0.0], [0.0, 0.0, 44.001]], "sites_fractional": [["Si", 0.9987, 0.502, 0.6224], ["Si", 0.1692, 0.8393, 0.6248], ["Si", 0.0004, 0.0041, 0.6235], ["Si", 0.1662, 0.3379, 0.6205], ["Si", 0.3377, 0.6746, 0.6217], ["Si", 0.3319, 0.1722, 0.6236], ["Si", 0.4967, 0.5059, 0.623], ["Si", 0.6705, 0.836, 0.6216], ["Si", 0.5032, 0.0013, 0.6228], ["Si", 0.6646, 0.3317, 0.6229], ["Si", 0.8328, 0.6659, 0.6248], ["Si", 0.8337, 0.1697, 0.6228], ["C", 0.1679, 0.6715, 0.6094], ["C", 0.3359, 0.005, 0.6099], ["C", 0.1665, 0.1699, 0.6082], ["C", 0.3322, 0.5051, 0.6078], ["C", 0.5032, 0.837, 0.6076], ["C", 0.4987, 0.3376, 0.6092], ["C", 0.6679, 0.6676, 0.6089], ["C", 0.8356, 0.004, 0.6085], ["C", 0.6666, 0.1668, 0.6083], ["C", 0.832, 0.5007, 0.6086], ["C", 0.0, 0.8353, 0.6102], ["C", 0.9993, 0.3359, 0.6079], ["Si", 0.1666, 0.6677, 0.566], ["Si", 0.3337, 0.001, 0.5662], ["Si", 0.1667, 0.1668, 0.5655], ["Si", 0.3333, 0.501, 0.5651], ["Si", 0.5005, 0.8341, 0.5652], ["Si", 0.4997, 0.3341, 0.566], ["Si", 0.6672, 0.6664, 0.5659], ["Si", 0.8339, 0.0007, 0.5657], ["Si", 0.6665, 0.1665, 0.5656], ["Si", 0.8329, 0.5002, 0.5659], ["Si", 0.9998, 0.8333, 0.5665], ["Si", 0.9994, 0.3337, 0.5653], ["C", 0.1667, 0.5, 0.5514], ["C", 0.3333, 0.8333, 0.5514], ["C", 0.1667, 1.0, 0.5514], ["C", 0.3333, 0.3333, 0.5514], ["C", 0.5, 0.6667, 0.5514], ["C", 0.5, 0.1667, 0.5514], ["C", 0.6667, 0.5, 0.5514], ["C", 0.8333, 0.8333, 0.5514], ["C", 0.6667, 1.0, 0.5514], ["C", 0.8333, 0.3333, 0.5514], ["C", 0.0, 0.6667, 0.5514], ["C", 0.0, 0.1667, 0.5514], ["Si", 0.1667, 0.5, 0.5084], ["Si", 0.3333, 0.8333, 0.5084], ["Si", 0.1667, 1.0, 0.5084], ["Si", 0.3333, 0.3333, 0.5084], ["Si", 0.5, 0.6667, 0.5084], ["Si", 0.5, 0.1667, 0.5084], ["Si", 0.6667, 0.5, 0.5084], ["Si", 0.8333, 0.8333, 0.5084], ["Si", 0.6667, 1.0, 0.5084], ["Si", 0.8333, 0.3333, 0.5084], ["Si", 0.0, 0.6667, 0.5084], ["Si", 0.0, 0.1667, 0.5084], ["C", 0.1667, 0.6667, 0.494], ["C", 0.3333, 0.0, 0.494], ["C", 0.1667, 0.1667, 0.494], ["C", 0.3333, 0.5, 0.494], ["C", 0.5, 0.8333, 0.494], ["C", 0.5, 0.3333, 0.494], ["C", 0.6667, 0.6667, 0.494], ["C", 0.8333, 0.0, 0.494], ["C", 0.6667, 0.1667, 0.494], ["C", 0.8333, 0.5, 0.494], ["C", 0.0, 0.8333, 0.494], ["C", 0.0, 0.3333, 0.494], ["Si", 0.1667, 0.6667, 0.4511], ["Si", 0.3333, 0.0, 0.4511], ["Si", 0.1667, 0.1667, 0.4511], ["Si", 0.3333, 0.5, 0.4511], ["Si", 0.5, 0.8333, 0.4511], ["Si", 0.5, 0.3333, 0.4511], ["Si", 0.6667, 0.6667, 0.4511], ["Si", 0.8333, 0.0, 0.4511], ["Si", 0.6667, 0.1667, 0.4511], ["Si", 0.8333, 0.5, 0.4511], ["Si", 0.0, 0.8333, 0.4511], ["Si", 0.0, 0.3333, 0.4511], ["C", 1.0, 0.5, 0.437], ["C", 0.1667, 0.8333, 0.437], ["C", 0.0, 0.0, 0.437], ["C", 0.1667, 0.3333, 0.437], ["C", 0.3333, 0.6667, 0.437], ["C", 0.3333, 0.1667, 0.437], ["C", 0.5, 0.5, 0.437], ["C", 0.6667, 0.8333, 0.437], ["C", 0.5, 1.0, 0.437], ["C", 0.6667, 0.3333, 0.437], ["C", 0.8333, 0.6667, 0.437], ["C", 0.8333, 0.1667, 0.437], ["Si", 1.0, 0.5, 0.3939], ["Si", 0.1667, 0.8333, 0.3939], ["Si", 0.0, 0.0, 0.3939], ["Si", 0.1667, 0.3333, 0.3939], ["Si", 0.3333, 0.6667, 0.3939], ["Si", 0.3333, 0.1667, 0.3939], ["Si", 0.5, 0.5, 0.3939], ["Si", 0.6667, 0.8333, 0.3939], ["Si", 0.5, 1.0, 0.3939], ["Si", 0.6667, 0.3333, 0.3939], ["Si", 0.8333, 0.6667, 0.3939], ["Si", 0.8333, 0.1667, 0.3939], ["C", 0.1667, 0.6667, 0.3796], ["C", 0.3333, 0.0, 0.3796], ["C", 0.1667, 0.1667, 0.3796], ["C", 0.3333, 0.5, 0.3796], ["C", 0.5, 0.8333, 0.3796], ["C", 0.5, 0.3333, 0.3796], ["C", 0.6667, 0.6667, 0.3796], ["C", 0.8333, 0.0, 0.3796], ["C", 0.6667, 0.1667, 0.3796], ["C", 0.8333, 0.5, 0.3796], ["C", 0.0, 0.8333, 0.3796], ["C", 0.0, 0.3333, 0.3796], ["H", 0.1667, 0.6667, 0.3553], ["H", 0.3333, 0.0, 0.3553], ["H", 0.1667, 0.1667, 0.3553], ["H", 0.3333, 0.5, 0.3553], ["H", 0.5, 0.8333, 0.3553], ["H", 0.5, 0.3333, 0.3553], ["H", 0.6667, 0.6667, 0.3553], ["H", 0.8333, 0.0, 0.3553], ["H", 0.6667, 0.1667, 0.3553], ["H", 0.8333, 0.5, 0.3553], ["H", 0.0, 0.8333, 0.3553], ["H", 0.0, 0.3333, 0.3553], ["Si", 0.0061, 0.5033, 0.9977], ["Si", 0.1682, 0.8378, 0.9993], ["Si", 0.0007, 0.0026, 0.9994], ["Si", 0.1639, 0.3315, 0.0004], ["Si", 0.338, 0.6723, 0.999], ["Si", 0.3349, 0.1723, 0.0006], ["Si", 0.5003, 0.5032, 0.0009], ["Si", 0.6709, 0.8345, 0.9993], ["Si", 0.4952, 0.0011, 0.0004], ["Si", 0.6682, 0.3365, 0.9986], ["Si", 0.8348, 0.6651, 0.0003], ["Si", 0.8308, 0.1652, 0.0002], ["C", 0.1699, 0.6709, 0.0131], ["C", 0.3315, 0.003, 0.0148], ["C", 0.1669, 0.1683, 0.0145], ["C", 0.3315, 0.5013, 0.0135], ["C", 0.5026, 0.8364, 0.0137], ["C", 0.5024, 0.3366, 0.0143], ["C", 0.6688, 0.6677, 0.0145], ["C", 0.8347, 0.0013, 0.0145], ["C", 0.6648, 0.168, 0.0131], ["C", 0.8371, 0.4993, 0.0136], ["C", 0.0004, 0.8348, 0.0133], ["C", 0.9989, 0.3344, 0.0136], ["Si", 0.1671, 0.6674, 0.0566], ["Si", 0.3327, 0.0002, 0.0574], ["Si", 0.1666, 0.1669, 0.0573], ["Si", 0.3327, 0.5002, 0.057], ["Si", 0.5004, 0.8338, 0.0569], ["Si", 0.5008, 0.334, 0.0572], ["Si", 0.6672, 0.6669, 0.0572], ["Si", 0.8336, 0.0001, 0.0571], ["Si", 0.6663, 0.167, 0.0568], ["Si", 0.8341, 0.4995, 0.0568], ["Si", 0.0001, 0.8336, 0.0568], ["Si", 0.9997, 0.3338, 0.0569], ["C", 0.1667, 0.5, 0.0714], ["C", 0.3333, 0.8333, 0.0714], ["C", 0.1667, 1.0, 0.0714], ["C", 0.3333, 0.3333, 0.0714], ["C", 0.5, 0.6667, 0.0714], ["C", 0.5, 0.1667, 0.0714], ["C", 0.6667, 0.5, 0.0714], ["C", 0.8333, 0.8333, 0.0714], ["C", 0.6667, 1.0, 0.0714], ["C", 0.8333, 0.3333, 0.0714], ["C", 0.0, 0.6667, 0.0714], ["C", 0.0, 0.1667, 0.0714], ["Si", 0.1667, 0.5, 0.1144], ["Si", 0.3333, 0.8333, 0.1144], ["Si", 0.1667, 1.0, 0.1144], ["Si", 0.3333, 0.3333, 0.1144], ["Si", 0.5, 0.6667, 0.1144], ["Si", 0.5, 0.1667, 0.1144], ["Si", 0.6667, 0.5, 0.1144], ["Si", 0.8333, 0.8333, 0.1144], ["Si", 0.6667, 1.0, 0.1144], ["Si", 0.8333, 0.3333, 0.1144], ["Si", 0.0, 0.6667, 0.1144], ["Si", 0.0, 0.1667, 0.1144], ["C", 0.1667, 0.6667, 0.1288], ["C", 0.3333, 0.0, 0.1288], ["C", 0.1667, 0.1667, 0.1288], ["C", 0.3333, 0.5, 0.1288], ["C", 0.5, 0.8333, 0.1288], ["C", 0.5, 0.3333, 0.1288], ["C", 0.6667, 0.6667, 0.1288], ["C", 0.8333, 0.0, 0.1288], ["C", 0.6667, 0.1667, 0.1288], ["C", 0.8333, 0.5, 0.1288], ["C", 0.0, 0.8333, 0.1288], ["C", 0.0, 0.3333, 0.1288], ["Si", 0.1667, 0.6667, 0.1717], ["Si", 0.3333, 0.0, 0.1717], ["Si", 0.1667, 0.1667, 0.1717], ["Si", 0.3333, 0.5, 0.1717], ["Si", 0.5, 0.8333, 0.1717], ["Si", 0.5, 0.3333, 0.1717], ["Si", 0.6667, 0.6667, 0.1717], ["Si", 0.8333, 0.0, 0.1717], ["Si", 0.6667, 0.1667, 0.1717], ["Si", 0.8333, 0.5, 0.1717], ["Si", 0.0, 0.8333, 0.1717], ["Si", 0.0, 0.3333, 0.1717], ["C", 1.0, 0.5, 0.1859], ["C", 0.1667, 0.8333, 0.1859], ["C", 0.0, 0.0, 0.1859], ["C", 0.1667, 0.3333, 0.1859], ["C", 0.3333, 0.6667, 0.1859], ["C", 0.3333, 0.1667, 0.1859], ["C", 0.5, 0.5, 0.1859], ["C", 0.6667, 0.8333, 0.1859], ["C", 0.5, 1.0, 0.1859], ["C", 0.6667, 0.3333, 0.1859], ["C", 0.8333, 0.6667, 0.1859], ["C", 0.8333, 0.1667, 0.1859], ["Si", 1.0, 0.5, 0.2289], ["Si", 0.1667, 0.8333, 0.2289], ["Si", 0.0, 0.0, 0.2289], ["Si", 0.1667, 0.3333, 0.2289], ["Si", 0.3333, 0.6667, 0.2289], ["Si", 0.3333, 0.1667, 0.2289], ["Si", 0.5, 0.5, 0.2289], ["Si", 0.6667, 0.8333, 0.2289], ["Si", 0.5, 1.0, 0.2289], ["Si", 0.6667, 0.3333, 0.2289], ["Si", 0.8333, 0.6667, 0.2289], ["Si", 0.8333, 0.1667, 0.2289], ["C", 0.1667, 0.6667, 0.2432], ["C", 0.3333, 0.0, 0.2432], ["C", 0.1667, 0.1667, 0.2432], ["C", 0.3333, 0.5, 0.2432], ["C", 0.5, 0.8333, 0.2432], ["C", 0.5, 0.3333, 0.2432], ["C", 0.6667, 0.6667, 0.2432], ["C", 0.8333, 0.0, 0.2432], ["C", 0.6667, 0.1667, 0.2432], ["C", 0.8333, 0.5, 0.2432], ["C", 0.0, 0.8333, 0.2432], ["C", 0.0, 0.3333, 0.2432], ["H", 0.1667, 0.6667, 0.2675], ["H", 0.3333, 0.0, 0.2675], ["H", 0.1667, 0.1667, 0.2675], ["H", 0.3333, 0.5, 0.2675], ["H", 0.5, 0.8333, 0.2675], ["H", 0.5, 0.3333, 0.2675], ["H", 0.6667, 0.6667, 0.2675], ["H", 0.8333, 0.0, 0.2675], ["H", 0.6667, 0.1667, 0.2675], ["H", 0.8333, 0.5, 0.2675], ["H", 0.0, 0.8333, 0.2675], ["H", 0.0, 0.3333, 0.2675], ["Hf", 0.1862, 0.2692, 0.8137], ["O", 0.8299, 0.6524, 0.6622], ["O", 0.7176, 0.3817, 0.8394], ["O", 0.177, 0.8457, 0.662], ["O", 0.2246, 0.406, 0.8498], ["Dy", 0.3853, 0.0519, 0.6938], ["O", 0.5736, 0.5598, 0.8543], ["O", 0.0302, 0.5156, 0.9603], ["O", 0.8939, 0.4535, 0.7734], ["Hf", 0.1429, 0.932, 0.7551], ["O", 0.9775, 0.0183, 0.898], ["O", 0.3167, 0.931, 0.7802], ["O", 0.8834, 0.2558, 0.8541], ["O", 0.1819, 0.6117, 0.9021], ["Hf", 0.1425, 0.1765, 0.6886], ["O", 0.9318, 0.7702, 0.8537], ["O", 0.2223, 0.1271, 0.7801], ["O", 0.4731, 0.997, 0.9631], ["O", 0.5229, 0.9781, 0.7233], ["O", 0.5167, 0.261, 0.719], ["O", 0.5449, 0.861, 0.7779], ["O", 0.3586, 0.6883, 0.6596], ["O", 0.6539, 0.3168, 0.6594], ["Hf", 0.2867, 0.5194, 0.6895], ["O", 0.344, 0.7569, 0.8342], ["O", 0.8279, 0.1564, 0.9628], ["O", 0.1149, 0.5179, 0.7101], ["O", 0.9966, 0.4985, 0.6595], ["Hf", 0.1663, 0.7399, 0.8125], ["Dy", 0.0928, 0.421, 0.758], ["Hf", 0.7152, 0.0306, 0.7565], ["Hf", 0.6499, 0.5019, 0.9381], ["O", 0.3475, 0.6747, 0.9612], ["Hf", 0.3876, 0.8972, 0.8712], ["O", 0.1731, 0.8494, 0.9611], ["Hf", 0.9711, 0.1476, 0.9355], ["O", 0.7835, 0.2194, 0.7305], ["O", 0.1699, 0.3457, 0.6587], ["Dy", 0.8944, 0.8735, 0.8123], ["O", 0.2108, 0.6447, 0.7758], ["Dy", 0.0114, 0.6651, 0.9275], ["O", 0.5054, 0.9877, 0.6608], ["Dy", 0.0192, 0.6828, 0.6947], ["O", 0.149, 0.3221, 0.9621], ["O", 0.0107, 0.0235, 0.6606], ["Dy", 0.5813, 0.9131, 0.9315], ["O", 0.0317, 0.2464, 0.713], ["Dy", 0.4452, 0.1339, 0.8112], ["O", 0.2357, 0.9311, 0.8407], ["Hf", 0.705, 0.3512, 0.7484], ["Hf", 0.7699, 0.5708, 0.866], ["O", 0.6991, 0.8746, 0.7221], ["O", 0.0078, 0.2859, 0.7985], ["O", 0.4098, 0.6892, 0.7176], ["O", 0.5289, 0.3095, 0.7764], ["Dy", 0.6824, 0.2389, 0.8842], ["Hf", 0.3714, 0.8083, 0.7519], ["O", 0.6669, 0.3495, 0.9609], ["Hf", 0.4017, 0.3737, 0.8752], ["O", 0.5042, 0.5093, 0.9637], ["O", 0.9522, 0.803, 0.7314], ["Dy", 0.5356, 0.7216, 0.8275], ["Hf", 0.8663, 0.0655, 0.8672], ["O", 0.687, 0.1795, 0.786], ["O", 0.1888, 0.8734, 0.901], ["O", 0.5006, 0.8149, 0.887], ["O", 0.0633, 0.3242, 0.9066], ["O", 0.8337, 0.6479, 0.963], ["O", 0.0075, 0.0188, 0.9624], ["Hf", 0.8492, 0.3409, 0.8126], ["O", 0.5848, 0.3829, 0.8964], ["O", 0.7371, 0.9083, 0.8407], ["O", 0.3372, 0.176, 0.9633], ["O", 0.2218, 0.1006, 0.7219], ["O", 0.7978, 0.6476, 0.9081], ["O", 0.3178, 0.1735, 0.6613], ["O", 0.2856, 0.1551, 0.895], ["O", 0.3295, 0.3804, 0.7113], ["Hf", 0.7538, 0.7509, 0.7479], ["O", 0.4819, 0.5137, 0.6601], ["Hf", 0.5515, 0.8547, 0.6893], ["O", 0.8614, 0.9775, 0.7699], ["O", 0.3732, 0.4804, 0.9086], ["Hf", 0.0687, 0.456, 0.8716], ["O", 0.0423, 0.0801, 0.8395], ["O", 0.8291, 0.4609, 0.7098], ["O", 0.283, 0.3959, 0.7755], ["O", 0.2279, 0.8482, 0.7243], ["Dy", 0.6261, 0.4661, 0.6878], ["Hf", 0.2346, 0.5027, 0.9336], ["O", 0.5386, 0.0738, 0.8496], ["O", 0.6733, 0.839, 0.6584], ["O", 0.676, 0.8349, 0.9626], ["Hf", 0.1256, 0.9853, 0.8727], ["O", 0.4832, 0.0494, 0.9076], ["O", 0.0332, 0.8007, 0.7902], ["O", 0.0337, 0.5417, 0.8315], ["O", 0.6938, 0.7069, 0.7921], ["O", 0.7745, 0.0885, 0.9053], ["Hf", 0.3677, 0.2913, 0.7498], ["O", 0.6562, 0.5441, 0.7359], ["Hf", 0.9089, 0.3286, 0.6927], ["Hf", 0.3235, 0.0281, 0.9352], ["O", 0.3529, 0.2562, 0.8349], ["O", 0.8376, 0.1818, 0.6599], ["O", 0.8931, 0.4775, 0.8887]]}, "structure_after_r2scan": {"lattice_angstrom": [[9.228, 5.328, 0.0], [-9.228, 5.328, 0.0], [0.0, 0.0, 44.001]], "sites_fractional": [["Si", 0.9966, 0.4977, 0.6226], ["Si", 0.1665, 0.8348, 0.6249], ["Si", 0.9981, 0.9995, 0.6235], ["Si", 0.1637, 0.333, 0.6208], ["Si", 0.3354, 0.6703, 0.6218], ["Si", 0.3305, 0.1684, 0.624], ["Si", 0.4947, 0.5025, 0.6234], ["Si", 0.6688, 0.8331, 0.6219], ["Si", 0.501, 0.9976, 0.6229], ["Si", 0.6649, 0.328, 0.6231], ["Si", 0.8298, 0.6612, 0.625], ["Si", 0.8319, 0.1656, 0.6226], ["C", 0.1659, 0.6677, 0.6097], ["C", 0.3337, 0.0014, 0.6102], ["C", 0.1651, 0.1663, 0.6085], ["C", 0.3301, 0.5009, 0.6081], ["C", 0.5012, 0.8335, 0.6079], ["C", 0.4982, 0.3345, 0.6099], ["C", 0.6657, 0.6647, 0.6092], ["C", 0.8339, 0.0003, 0.6085], ["C", 0.665, 0.1633, 0.6083], ["C", 0.8308, 0.4975, 0.6087], ["C", 0.9977, 0.8312, 0.6104], ["C", 0.9979, 0.3326, 0.6081], ["Si", 0.1663, 0.667, 0.5661], ["Si", 0.3334, 0.0004, 0.5663], ["Si", 0.1664, 0.1663, 0.5656], ["Si", 0.3329, 0.5003, 0.5653], ["Si", 0.5003, 0.8336, 0.5653], ["Si", 0.4997, 0.3336, 0.5663], ["Si", 0.6668, 0.6659, 0.566], ["Si", 0.8336, 0.0001, 0.5656], ["Si", 0.6662, 0.1658, 0.5656], ["Si", 0.8327, 0.4997, 0.5659], ["Si", 0.9992, 0.8325, 0.5666], ["Si", 0.9993, 0.3331, 0.5654], ["C", 0.1667, 0.5, 0.5514], ["C", 0.3333, 0.8333, 0.5514], ["C", 0.1667, 1.0, 0.5514], ["C", 0.3333, 0.3333, 0.5514], ["C", 0.5, 0.6667, 0.5514], ["C", 0.5, 0.1667, 0.5514], ["C", 0.6667, 0.5, 0.5514], ["C", 0.8333, 0.8333, 0.5514], ["C", 0.6667, 1.0, 0.5514], ["C", 0.8333, 0.3333, 0.5514], ["C", 0.0, 0.6667, 0.5514], ["C", 0.0, 0.1667, 0.5514], ["Si", 0.1667, 0.5, 0.5084], ["Si", 0.3333, 0.8333, 0.5084], ["Si", 0.1667, 1.0, 0.5084], ["Si", 0.3333, 0.3333, 0.5084], ["Si", 0.5, 0.6667, 0.5084], ["Si", 0.5, 0.1667, 0.5084], ["Si", 0.6667, 0.5, 0.5084], ["Si", 0.8333, 0.8333, 0.5084], ["Si", 0.6667, 1.0, 0.5084], ["Si", 0.8333, 0.3333, 0.5084], ["Si", 0.0, 0.6667, 0.5084], ["Si", 0.0, 0.1667, 0.5084], ["C", 0.1667, 0.6667, 0.494], ["C", 0.3333, 0.0, 0.494], ["C", 0.1667, 0.1667, 0.494], ["C", 0.3333, 0.5, 0.494], ["C", 0.5, 0.8333, 0.494], ["C", 0.5, 0.3333, 0.494], ["C", 0.6667, 0.6667, 0.494], ["C", 0.8333, 0.0, 0.494], ["C", 0.6667, 0.1667, 0.494], ["C", 0.8333, 0.5, 0.494], ["C", 0.0, 0.8333, 0.494], ["C", 0.0, 0.3333, 0.494], ["Si", 0.1667, 0.6667, 0.4511], ["Si", 0.3333, 0.0, 0.4511], ["Si", 0.1667, 0.1667, 0.4511], ["Si", 0.3333, 0.5, 0.4511], ["Si", 0.5, 0.8333, 0.4511], ["Si", 0.5, 0.3333, 0.4511], ["Si", 0.6667, 0.6667, 0.4511], ["Si", 0.8333, 0.0, 0.4511], ["Si", 0.6667, 0.1667, 0.4511], ["Si", 0.8333, 0.5, 0.4511], ["Si", 0.0, 0.8333, 0.4511], ["Si", 0.0, 0.3333, 0.4511], ["C", 1.0, 0.5, 0.437], ["C", 0.1667, 0.8333, 0.437], ["C", 0.0, 0.0, 0.437], ["C", 0.1667, 0.3333, 0.437], ["C", 0.3333, 0.6667, 0.437], ["C", 0.3333, 0.1667, 0.437], ["C", 0.5, 0.5, 0.437], ["C", 0.6667, 0.8333, 0.437], ["C", 0.5, 1.0, 0.437], ["C", 0.6667, 0.3333, 0.437], ["C", 0.8333, 0.6667, 0.437], ["C", 0.8333, 0.1667, 0.437], ["Si", 1.0, 0.5, 0.3939], ["Si", 0.1667, 0.8333, 0.3939], ["Si", 0.0, 0.0, 0.3939], ["Si", 0.1667, 0.3333, 0.3939], ["Si", 0.3333, 0.6667, 0.3939], ["Si", 0.3333, 0.1667, 0.3939], ["Si", 0.5, 0.5, 0.3939], ["Si", 0.6667, 0.8333, 0.3939], ["Si", 0.5, 1.0, 0.3939], ["Si", 0.6667, 0.3333, 0.3939], ["Si", 0.8333, 0.6667, 0.3939], ["Si", 0.8333, 0.1667, 0.3939], ["C", 0.1667, 0.6667, 0.3796], ["C", 0.3333, 0.0, 0.3796], ["C", 0.1667, 0.1667, 0.3796], ["C", 0.3333, 0.5, 0.3796], ["C", 0.5, 0.8333, 0.3796], ["C", 0.5, 0.3333, 0.3796], ["C", 0.6667, 0.6667, 0.3796], ["C", 0.8333, 0.0, 0.3796], ["C", 0.6667, 0.1667, 0.3796], ["C", 0.8333, 0.5, 0.3796], ["C", 0.0, 0.8333, 0.3796], ["C", 0.0, 0.3333, 0.3796], ["H", 0.1667, 0.6667, 0.3553], ["H", 0.3333, 0.0, 0.3553], ["H", 0.1667, 0.1667, 0.3553], ["H", 0.3333, 0.5, 0.3553], ["H", 0.5, 0.8333, 0.3553], ["H", 0.5, 0.3333, 0.3553], ["H", 0.6667, 0.6667, 0.3553], ["H", 0.8333, 0.0, 0.3553], ["H", 0.6667, 0.1667, 0.3553], ["H", 0.8333, 0.5, 0.3553], ["H", 0.0, 0.8333, 0.3553], ["H", 0.0, 0.3333, 0.3553], ["Si", 0.0059, 0.5017, 0.9977], ["Si", 0.1671, 0.835, 0.9993], ["Si", 0.001, 0.0009, 0.9998], ["Si", 0.1633, 0.3288, 0.0004], ["Si", 0.3379, 0.6695, 0.999], ["Si", 0.3351, 0.1695, 0.0009], ["Si", 0.5012, 0.5011, 0.0008], ["Si", 0.6722, 0.8342, 0.9995], ["Si", 0.4952, 0.9991, 0.0004], ["Si", 0.6679, 0.3338, 0.9992], ["Si", 0.8336, 0.6628, 0.9998], ["Si", 0.832, 0.1647, 0.0004], ["C", 0.1701, 0.6691, 0.013], ["C", 0.3311, 0.0003, 0.0148], ["C", 0.1675, 0.1666, 0.0146], ["C", 0.3318, 0.4992, 0.0133], ["C", 0.5027, 0.8345, 0.0136], ["C", 0.5023, 0.3348, 0.0145], ["C", 0.6689, 0.6665, 0.0144], ["C", 0.8355, 0.0007, 0.0147], ["C", 0.665, 0.1659, 0.0133], ["C", 0.8372, 0.4982, 0.0135], ["C", 0.9995, 0.8323, 0.0132], ["C", 0.9995, 0.3336, 0.0137], ["Si", 0.1672, 0.6671, 0.0565], ["Si", 0.3325, 0.9996, 0.0574], ["Si", 0.1666, 0.1666, 0.0573], ["Si", 0.3327, 0.4997, 0.0569], ["Si", 0.5003, 0.8334, 0.0568], ["Si", 0.5007, 0.3336, 0.0572], ["Si", 0.6674, 0.6668, 0.0571], ["Si", 0.8337, 0.9999, 0.0572], ["Si", 0.6662, 0.1666, 0.0568], ["Si", 0.8342, 0.4993, 0.0567], ["Si", 0.9997, 0.833, 0.0568], ["Si", 0.9997, 0.3337, 0.0569], ["C", 0.1667, 0.5, 0.0714], ["C", 0.3333, 0.8333, 0.0714], ["C", 0.1667, 1.0, 0.0714], ["C", 0.3333, 0.3333, 0.0714], ["C", 0.5, 0.6667, 0.0714], ["C", 0.5, 0.1667, 0.0714], ["C", 0.6667, 0.5, 0.0714], ["C", 0.8333, 0.8333, 0.0714], ["C", 0.6667, 1.0, 0.0714], ["C", 0.8333, 0.3333, 0.0714], ["C", 0.0, 0.6667, 0.0714], ["C", 0.0, 0.1667, 0.0714], ["Si", 0.1667, 0.5, 0.1144], ["Si", 0.3333, 0.8333, 0.1144], ["Si", 0.1667, 1.0, 0.1144], ["Si", 0.3333, 0.3333, 0.1144], ["Si", 0.5, 0.6667, 0.1144], ["Si", 0.5, 0.1667, 0.1144], ["Si", 0.6667, 0.5, 0.1144], ["Si", 0.8333, 0.8333, 0.1144], ["Si", 0.6667, 1.0, 0.1144], ["Si", 0.8333, 0.3333, 0.1144], ["Si", 0.0, 0.6667, 0.1144], ["Si", 0.0, 0.1667, 0.1144], ["C", 0.1667, 0.6667, 0.1288], ["C", 0.3333, 0.0, 0.1288], ["C", 0.1667, 0.1667, 0.1288], ["C", 0.3333, 0.5, 0.1288], ["C", 0.5, 0.8333, 0.1288], ["C", 0.5, 0.3333, 0.1288], ["C", 0.6667, 0.6667, 0.1288], ["C", 0.8333, 0.0, 0.1288], ["C", 0.6667, 0.1667, 0.1288], ["C", 0.8333, 0.5, 0.1288], ["C", 0.0, 0.8333, 0.1288], ["C", 0.0, 0.3333, 0.1288], ["Si", 0.1667, 0.6667, 0.1717], ["Si", 0.3333, 0.0, 0.1717], ["Si", 0.1667, 0.1667, 0.1717], ["Si", 0.3333, 0.5, 0.1717], ["Si", 0.5, 0.8333, 0.1717], ["Si", 0.5, 0.3333, 0.1717], ["Si", 0.6667, 0.6667, 0.1717], ["Si", 0.8333, 0.0, 0.1717], ["Si", 0.6667, 0.1667, 0.1717], ["Si", 0.8333, 0.5, 0.1717], ["Si", 0.0, 0.8333, 0.1717], ["Si", 0.0, 0.3333, 0.1717], ["C", 1.0, 0.5, 0.1859], ["C", 0.1667, 0.8333, 0.1859], ["C", 0.0, 0.0, 0.1859], ["C", 0.1667, 0.3333, 0.1859], ["C", 0.3333, 0.6667, 0.1859], ["C", 0.3333, 0.1667, 0.1859], ["C", 0.5, 0.5, 0.1859], ["C", 0.6667, 0.8333, 0.1859], ["C", 0.5, 1.0, 0.1859], ["C", 0.6667, 0.3333, 0.1859], ["C", 0.8333, 0.6667, 0.1859], ["C", 0.8333, 0.1667, 0.1859], ["Si", 1.0, 0.5, 0.2289], ["Si", 0.1667, 0.8333, 0.2289], ["Si", 0.0, 0.0, 0.2289], ["Si", 0.1667, 0.3333, 0.2289], ["Si", 0.3333, 0.6667, 0.2289], ["Si", 0.3333, 0.1667, 0.2289], ["Si", 0.5, 0.5, 0.2289], ["Si", 0.6667, 0.8333, 0.2289], ["Si", 0.5, 1.0, 0.2289], ["Si", 0.6667, 0.3333, 0.2289], ["Si", 0.8333, 0.6667, 0.2289], ["Si", 0.8333, 0.1667, 0.2289], ["C", 0.1667, 0.6667, 0.2432], ["C", 0.3333, 0.0, 0.2432], ["C", 0.1667, 0.1667, 0.2432], ["C", 0.3333, 0.5, 0.2432], ["C", 0.5, 0.8333, 0.2432], ["C", 0.5, 0.3333, 0.2432], ["C", 0.6667, 0.6667, 0.2432], ["C", 0.8333, 0.0, 0.2432], ["C", 0.6667, 0.1667, 0.2432], ["C", 0.8333, 0.5, 0.2432], ["C", 0.0, 0.8333, 0.2432], ["C", 0.0, 0.3333, 0.2432], ["H", 0.1667, 0.6667, 0.2675], ["H", 0.3333, 0.0, 0.2675], ["H", 0.1667, 0.1667, 0.2675], ["H", 0.3333, 0.5, 0.2675], ["H", 0.5, 0.8333, 0.2675], ["H", 0.5, 0.3333, 0.2675], ["H", 0.6667, 0.6667, 0.2675], ["H", 0.8333, 0.0, 0.2675], ["H", 0.6667, 0.1667, 0.2675], ["H", 0.8333, 0.5, 0.2675], ["H", 0.0, 0.8333, 0.2675], ["H", 0.0, 0.3333, 0.2675], ["Hf", 0.1669, 0.2425, 0.8137], ["O", 0.8228, 0.6422, 0.6624], ["O", 0.696, 0.3433, 0.8395], ["O", 0.1719, 0.8388, 0.6623], ["O", 0.2125, 0.3784, 0.8501], ["Dy", 0.3702, 0.0334, 0.6936], ["O", 0.5521, 0.5279, 0.8528], ["O", 0.0313, 0.515, 0.9601], ["O", 0.8806, 0.4268, 0.7742], ["Hf", 0.1318, 0.9151, 0.7551], ["O", 0.9832, 0.0124, 0.8962], ["O", 0.3047, 0.912, 0.7801], ["O", 0.8675, 0.2245, 0.8545], ["O", 0.1665, 0.5999, 0.9009], ["Hf", 0.1346, 0.1658, 0.6889], ["O", 0.9057, 0.7101, 0.8474], ["O", 0.2168, 0.1111, 0.7813], ["O", 0.4711, 0.9912, 0.9632], ["O", 0.509, 0.9605, 0.7235], ["O", 0.5055, 0.244, 0.7193], ["O", 0.5306, 0.8397, 0.7777], ["O", 0.354, 0.6807, 0.6599], ["O", 0.6598, 0.312, 0.6597], ["Hf", 0.2815, 0.5085, 0.6895], ["O", 0.3251, 0.7289, 0.8341], ["O", 0.8317, 0.1578, 0.9631], ["O", 0.1061, 0.5003, 0.7104], ["O", 0.9928, 0.4915, 0.6599], ["Hf", 0.1451, 0.7123, 0.8128], ["Dy", 0.0797, 0.4002, 0.758], ["Hf", 0.7008, 0.01, 0.756], ["Hf", 0.6468, 0.4896, 0.9379], ["O", 0.3468, 0.6689, 0.9609], ["Hf", 0.367, 0.8659, 0.8717], ["O", 0.1676, 0.8428, 0.961], ["Hf", 0.9625, 0.1337, 0.9355], ["O", 0.7715, 0.2031, 0.7304], ["O", 0.1643, 0.3363, 0.6591], ["Dy", 0.8754, 0.8377, 0.8128], ["O", 0.1971, 0.6234, 0.7757], ["Dy", 0.0054, 0.6629, 0.9265], ["O", 0.5002, 0.9818, 0.661], ["Dy", 0.0088, 0.6708, 0.694], ["O", 0.1463, 0.3176, 0.9624], ["O", 0.0067, 0.0143, 0.6607], ["Dy", 0.5608, 0.887, 0.9322], ["O", 0.0188, 0.229, 0.7134], ["Dy", 0.43, 0.1056, 0.8115], ["O", 0.2198, 0.9033, 0.8405], ["Hf", 0.6939, 0.3348, 0.7483], ["Hf", 0.7485, 0.5342, 0.8652], ["O", 0.686, 0.8574, 0.7216], ["O", 0.9928, 0.2568, 0.7985], ["O", 0.4021, 0.6752, 0.7178], ["O", 0.5177, 0.29, 0.7774], ["Dy", 0.6656, 0.2088, 0.8841], ["Hf", 0.3574, 0.7891, 0.7518], ["O", 0.6662, 0.3434, 0.9616], ["Hf", 0.3874, 0.361, 0.8768], ["O", 0.5073, 0.5057, 0.9636], ["O", 0.9402, 0.7866, 0.7312], ["Dy", 0.5176, 0.6936, 0.8252], ["Hf", 0.8484, 0.033, 0.8673], ["O", 0.6705, 0.1513, 0.7866], ["O", 0.1796, 0.8706, 0.9001], ["O", 0.4784, 0.7849, 0.8884], ["O", 0.0539, 0.3136, 0.9078], ["O", 0.8304, 0.6427, 0.9624], ["O", 0.0071, 0.0138, 0.9627], ["Hf", 0.8332, 0.3093, 0.8127], ["O", 0.5729, 0.3628, 0.8969], ["O", 0.7177, 0.8679, 0.8426], ["O", 0.3382, 0.1701, 0.9638], ["O", 0.2114, 0.0869, 0.7225], ["O", 0.7916, 0.6294, 0.9064], ["O", 0.3166, 0.1684, 0.6619], ["O", 0.2853, 0.153, 0.9003], ["O", 0.3186, 0.3673, 0.7122], ["Hf", 0.7418, 0.7349, 0.7471], ["O", 0.4772, 0.5072, 0.6607], ["Hf", 0.541, 0.8425, 0.6884], ["O", 0.8431, 0.9517, 0.7702], ["O", 0.361, 0.468, 0.9095], ["Hf", 0.0492, 0.4335, 0.8722], ["O", 0.019, 0.0505, 0.8378], ["O", 0.8207, 0.4496, 0.7108], ["O", 0.2706, 0.3766, 0.7769], ["O", 0.2143, 0.8308, 0.7243], ["Dy", 0.6158, 0.4498, 0.6877], ["Hf", 0.2212, 0.4951, 0.9339], ["O", 0.5214, 0.0421, 0.8497], ["O", 0.6707, 0.8354, 0.6587], ["O", 0.6809, 0.837, 0.9629], ["Hf", 0.1493, 0.009, 0.8707], ["O", 0.4698, 0.0249, 0.9073], ["O", 0.0219, 0.7797, 0.789], ["O", 0.0187, 0.5103, 0.831], ["O", 0.6737, 0.6821, 0.7909], ["O", 0.7621, 0.0592, 0.9061], ["Hf", 0.3597, 0.2766, 0.7504], ["O", 0.6416, 0.5248, 0.736], ["Hf", 0.8996, 0.317, 0.6926], ["Hf", 0.3169, 0.0204, 0.9354], ["O", 0.3087, 0.1944, 0.8418], ["O", 0.8359, 0.1734, 0.6597], ["O", 0.8748, 0.4463, 0.8886]]}, "definitions": "The barrier for holes is the channel's valence edge less the insulator's, and that for electrons is the insulator's conduction edge less the channel's. By our own rule, the glass's valence edge passes over one filled level for every 20 anions, which in oxides usually puts it 0.2 to 0.7 eV under the highest, and with nitrogen can put it further. Its conduction edge passes over up to as many empty levels that are spread over fewer than ten atoms.", "run_times": ["r²SCAN and HSE06 on the channel's crystal in our DFT code (8 atoms): 8 s on 16 vCPUs (Intel Xeon).", "melt, quench and vibrations of the glass with PET-MAD, 6 runs (97 atoms): 1,526 to 1,654 s each on 4 vCPUs (AMD EPYC).", "r²SCAN relaxation of the glass in our DFT code, 6 runs (97 atoms): 229 to 455 s each on 16 vCPUs (Intel Xeon).", "levels of the glass in our DFT code, once with HSE06 and twice with dielectric-dependent PBE0, 6 runs (97 atoms): 571 to 974 s each on 16 vCPUs (Intel Xeon).", "melt and quench of the insulator on the channel with PET-MAD, 10 runs (274 atoms): 1,124 to 3,062 s each on 16 vCPUs (AMD EPYC).", "r²SCAN relaxation of the stack in our DFT code, 10 runs (370 atoms): 253 to 727 s each on 16 vCPUs (Intel Xeon)."]}